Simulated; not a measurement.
{"formula": "CaZnVF6", "space_group": "P-31c", "property": "magnetic ordering temperature, exchange couplings and magnons", "method": {"name": "r²SCAN+U (U = 1 eV on V) fit to collinear orders' energies, with a classical Monte Carlo", "program": "The DFT code and UppASD 6.0.2", "known_error": "On oxides and fluorides with a U it was mostly too low, and came within a quarter of the measured ordering temperature for 7 of 9 in our first test but only 1 of 11 in a second, where it gave 0.1 to 2 times the measured one, and it was far too high for a ferromagnetic iodide."}, "notes": ["These values belong to the calculated collinear order, which may well not be the real one, and another order would have others.", "The couplings are from the energies of collinear orders, with the relaxed crystal held. 10 runs were made, in cells of up to 36 atoms. The k-meshes have 24 to 48 points.", "The remaining notes are on the crystal's structure and ground state.", "In our tests on five chlorides and bromides, the gap in r²SCAN with a U was up to 1.5 eV too narrow. We have tested no fluoride, whose gap may be several eV too narrow.", "r²SCAN+U can choose the wrong magnetic order, or give one to a crystal that really has none."], "caution": "Some of these results are doubtful; see the notes after them.", "values": {"curie_temperature_K": null}, "structure": {"cell": {"a": 5.331, "c": 9.693}, "sites": [["Ca", "2b", 0, 0, 0], ["Zn", "2c", "1/3", "2/3", 0.25], ["V", "2d", "2/3", "1/3", 0.25], ["F", "12i", 0.0074, 0.3512, 0.1367]], "relaxed_in": "r²SCAN+U (U = 1 eV on V)", "starting_structure": "a calculated one from the Alexandria database"}, "ground_state": {"method": "r²SCAN+U", "program": "dft", "energy_above_hull_meV_per_atom": 27, "magnetic_order": "ferromagnetic", "kind_of_order_is_decided_in_this_method": false}, "notes_on_the_results": {"notes": ["They are fitted to E = −Σ J e·e over pairs of unit vectors, so a positive J favours parallel spins. There are 3 couplings, out to 7.8 Å, which take in those of longer bonds. The fit misses the energies by 0.00 meV per spin, where those energies span 0.06 meV per spin. The spins are V 3.0 μB, by the orders' net moments. One of the orders lies 0.06 meV per spin below the calculated order.", "No coupling reaches 0.01 meV, so its spins are as good as free, and there are no values.", "The remaining notes are on the crystal's structure and ground state.", "The magnetic order is undecided, since the lowest states are too close to rank with confidence.", "The gap depends on the order: in r²SCAN+U and on the same k-points, another state, with opposed spins and no net moment, has a gap that is 0.09 eV wider."]}, "run_times": {"this_property": ["r²SCAN+U single point, 2 runs (18 atoms, 48 k-points, spin-polarised): 15 to 22 s each on 4 vCPUs (AMD EPYC).", "r²SCAN+U single point, 8 runs (36 atoms, spin-polarised): from 11 s to 25 s (both of those: 24 k-points) on 16 vCPUs (AMD EPYC), summing to 1.9 min.", "Together these used 32 vCPU-minutes."]}}